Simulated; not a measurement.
{"material": "amorphous As₄₁Ge₂₉Te₃₀", "nominal_atomic_percent": {"As": 41.0, "Ge": 29.0, "Te": 30.0}, "how_its_cells_were_made": "A learned potential (a NEP) cooled 6 melts of about 100 atoms (starting temperature 1200 K) at 0.7 K/ps, under 0.3 GPa, and another, PET-MAD, annealed them. VASP, in r²SCAN+rVV10 without spin, then relaxed each glass's atoms and volume at 0 K. The melts were cooled under a load, which was chosen to bring six trial glasses near their measured densities. So fast a quench leaves more disorder than a real glass has, and the composition may really crystallise or unmix.", "cell": "Number 2 of 6. One cell's values scatter about the glass's.", "atoms_in_the_cell": {"As": 42, "Ge": 30, "Te": 31}, "structure": {"method": "A learned potential's quench, last relaxed in r²SCAN+rVV10 by our DFT code.", "cubic_cell_side_angstrom": 14.427, "positions_angstrom": {"As": [[10.71, 9.23, 8.77], [13.44, 3.56, 1.63], [7.01, 9.12, 3.41], [12.25, 13.32, 7.16], [11.53, 6.39, 4.05], [10.99, 8.7, 12.29], [13.39, 11.15, 7.08], [1.36, 3.48, 2.57], [4.73, 9.86, 3.93], [11.63, 0.46, 3.59], [7.8, 3.76, 6.49], [0.98, 0.16, 5.74], [2.76, 3.22, 7.8], [2.14, 3.97, 0.26], [4.11, 0.9, 0.86], [13.39, 5.9, 2.45], [11.86, 10.71, 13.47], [1.25, 5.95, 3.3], [4.77, 4.03, 8.96], [9.6, 11.26, 6.03], [5.09, 13.5, 13.98], [0.29, 12.29, 0.99], [9.09, 11.12, 8.49], [6.39, 9.32, 7.51], [4.62, 6.24, 5.42], [8.21, 10.35, 13.36], [12.8, 6.58, 6.15], [0.63, 0.11, 2.02], [6.14, 10.0, 0.26], [2.13, 12.41, 5.32], [4.01, 13.81, 4.63], [11.92, 4.22, 6.8], [7.4, 7.15, 8.39], [4.37, 10.91, 13.23], [13.87, 2.93, 5.84], [11.49, 9.66, 6.37], [12.52, 6.82, 12.88], [9.39, 8.31, 14.15], [8.33, 1.86, 13.17], [5.08, 11.65, 11.01], [2.05, 1.55, 14.0], [10.66, 4.15, 4.64]], "Ge": [[7.48, 13.95, 13.49], [1.81, 2.74, 10.1], [5.91, 1.83, 9.85], [6.01, 12.19, 1.54], [2.95, 13.85, 2.45], [7.19, 0.9, 2.03], [7.99, 2.75, 8.78], [10.53, 1.97, 11.97], [4.56, 8.64, 6.08], [0.31, 5.2, 5.49], [14.26, 10.23, 12.88], [5.96, 7.38, 13.62], [4.53, 4.43, 0.66], [6.08, 5.37, 7.26], [5.34, 9.23, 10.25], [4.09, 5.76, 10.82], [5.89, 12.15, 4.18], [6.16, 3.28, 2.19], [13.81, 13.79, 4.0], [11.21, 4.24, 11.16], [3.02, 11.73, 7.48], [8.03, 9.38, 5.67], [14.37, 14.25, 7.99], [6.29, 2.06, 5.69], [6.18, 6.82, 3.53], [11.21, 14.28, 1.07], [12.75, 10.5, 9.38], [13.06, 7.61, 0.69], [10.65, 12.98, 9.0], [12.5, 2.74, 3.77]], "Te": [[8.01, 0.53, 4.54], [11.22, 9.37, 1.44], [0.1, 9.02, 4.28], [7.92, 5.2, 2.58], [12.91, 11.24, 3.78], [7.65, 8.48, 11.43], [8.66, 12.57, 1.1], [3.71, 8.3, 12.28], [5.65, 12.21, 7.62], [2.59, 11.32, 1.86], [10.18, 1.17, 9.33], [1.01, 12.56, 12.89], [1.75, 5.65, 7.61], [4.44, 3.09, 4.17], [10.71, 5.13, 13.67], [7.46, 12.84, 11.11], [9.51, 2.04, 1.08], [1.7, 12.87, 9.38], [13.84, 1.89, 9.54], [5.75, 4.66, 12.75], [0.05, 8.97, 10.61], [0.9, 8.76, 0.35], [12.28, 12.53, 11.0], [3.36, 1.32, 11.71], [8.7, 4.78, 10.25], [1.58, 4.99, 11.33], [12.52, 0.92, 13.24], [4.97, 0.69, 7.61], [9.08, 7.04, 6.34], [2.59, 9.17, 7.71], [4.28, 6.91, 1.62]]}}, "density": {"method": "The volume that VASP's r²SCAN+rVV10 gave after the learned potential's quench.", "known_error": "It was about 4% under the measured density in 32 chalcogenide glasses and films.", "g_per_cm3": 5.13}, "thermal_conductivity": {"method": "Calculated by the harmonic theory of Allen and Feldman, in r²SCAN+rVV10 without spin, by our plane-wave PAW DFT code. That relaxed the cell's atoms again at its volume, to 0.003 eV/Å, and found its force constants by perturbation theory, at 300 eV and Γ. They were interpolated to 4×4×4 wavevectors. The long-ranged forces of the Born charges are left out in this cell, and the levels there are smeared by 0.05 eV. A mode's diffusivity sums its couplings to the others by the heat flux, and we gave that sum's delta function a Gaussian's standard deviation of 0.4 meV, which is four spacings of the lower half of the modes. The modes have Bose–Einstein statistics, and the structure is frozen at every temperature. Anharmonicity, the long free paths of sound waves, any electrons' heat and a film's interfaces are left out.", "known_error": "It usually reads low, and it failed its check on changes. For about 35 chalcogenide glasses and films at room temperature, it gave a median of about 0.75 of the measured value, and 0.6 to 1.15 for eight in ten. Most bulk selenides read about 0.7, as did Ge₂Sb₂Te₅, the best-measured film, while one laboratory's films and two Te-rich glasses mostly read high. It followed the changes among bulk Ge–Ga–Se glasses, but among like tellurides it did worse than assuming none. Other temperatures are unchecked, and many such glasses soften or crystallise below 600 K.", "at_300_k_w_per_m_k": 0.146, "along_x_y_and_z_at_300_k_w_per_m_k": [0.127, 0.155, 0.157], "by_temperature_w_per_m_k": {"100 K": 0.133, "150 K": 0.141, "200 K": 0.144, "250 K": 0.145, "300 K": 0.146, "400 K": 0.147, "500 K": 0.148, "600 K": 0.148}, "notes_on_the_results": {"cautions": ["Its response to a field was very uneven, or off by over 10% by the program's estimate, so it was run again without the field."]}}, "run_times": ["r²SCAN+rVV10 relaxation, perturbation theory with a field and Allen–Feldman sums in our DFT code (103 atoms): 1,190 s on 16 vCPUs (AMD EPYC).", "r²SCAN+rVV10 relaxation, perturbation theory and Allen–Feldman sums in our DFT code (103 atoms): 1,033 s on 16 vCPUs (AMD EPYC)."]}